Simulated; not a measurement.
{"formula": "Sm3HoO6", "space_group": "R-3", "property": "relaxed structure and formation energy", "method": {"name": "r²SCAN", "program": "our DFT code", "known_error": "On compounds of trivalent lanthanides with 4f in the core in our tests, it missed measured volumes by 1.5% and five formation enthalpies by 0.1 eV per atom on average. Its competing phases and elements may have used any of our builds. Put on one zero, their energies agreed within 0.13 meV per atom in nine of ten, but about one magnetic run in fifty ended in another state."}, "notes": ["A learned potential took the relaxation's first steps, and DFT finished it. No distortion of lower symmetry was looked for, except any that an order of spins or orbitals brings, so the crystal may be unstable against one.", "The hull is built from a list of measured and predicted phases of these elements, in the same method. Most of those were relaxed by a learned potential and then loosely by DFT, which in a few left the potential's cell as it was.", "A label such as Ho1 counts that element's sites, in the structure's order.", "Our list of phases has no other structure of this formula, so none was compared.", "Sm and Ho are calculated as trivalent, with their 4f electrons held in the core, so those moments and levels are left out. Their PAW files are pslibrary's, regenerated with an added f projector that was set by agreement with VASP.", "Holding 4f in the core leaves false steps in formation energy from one lanthanide to the next. In our tests against measurement, and relative to La₂O₃, the sesquioxides in plain r²SCAN are bound too weakly by 0.4 eV for each Pr, 0.25 for Nd and 0.1 for Sm, and too strongly by up to 0.1 for Tb to Er and 0.2 for Tm. Gd's and Lu's, with 4f in the valence, are 0.15 and 0.2 too weak on that scale. The steps are smaller in alloys. The energy above the hull mostly cancels these steps. A frozen 4f shell overstates the lanthanides' contraction. In our r²SCAN tests against measured cells, insulators' volumes were typically 2% too large with Pr or Nd and 1 to 2% too small with Dy to Tm, against 0.5% too large with Y, La or Lu. Sm's empty 4f level may really lie below the conduction band, and narrow the gap.", "The gap in r²SCAN is usually too narrow, unless a real 4f level lies inside it."], "structure": {"cell": {"a": 9.807, "c": 11.451}, "sites": [["Sm", "18f", 0.0389, 0.266, 0.2089], ["Ho", "3a", 0, 0, 0], ["Ho", "3b", 0, 0, 0.5], ["O", "18f", 0.0278, 0.186, 0.8742], ["O", "18f", 0.0273, 0.2148, 0.4044]], "relaxed_in": "r²SCAN", "before_relaxation": {"source": "a calculated one from the Alexandria database", "space_group": "R-3", "cell": {"a": 9.867, "c": 11.538}, "sites": [["Sm", "18f", 0.039, 0.2659, 0.2093], ["Ho", "3a", 0, 0, 0], ["Ho", "3b", 0, 0, 0.5], ["O", "18f", 0.0278, 0.186, 0.8739], ["O", "18f", 0.0277, 0.2152, 0.4043]]}}, "values": {"formation_energy_eV_per_atom": -3.78, "energy_above_hull_meV_per_atom": 3, "band_gap_eV": 4.55, "gap_is_direct": true, "least_direct_gap_eV": 4.55, "density_g_per_cm3": 7.44, "volume_Å3_per_atom": 15.9, "magnetic_order_without_4f_moments": "none", "dimensions_of_bonding": 3, "is_polar": false, "nearest_neighbours_Å": {"Ho–O": 2.23, "Sm–O": 2.28}, "neighbours": {"Sm": "6 O at 2.28 to 2.42 Å", "Ho1": "6 O at 2.23 Å [HoO₆ octahedron, angles 83 to 97°]", "Ho2": "6 O at 2.27 Å [HoO₆ octahedron, angles 81 to 99°]", "O1": "1 Ho at 2.23 Å and 3 Sm (1 at 2.32, 1 at 2.36 and 1 at 2.37 Å)", "O2": "1 Ho at 2.27 Å and 3 Sm (1 at 2.28, 1 at 2.41 and 1 at 2.42 Å)"}, "shortest_distances_of_other_pairs_Å": {"Sm–Ho": 3.42, "Sm–Sm": 3.58}, "lowest_mixture_of_other_formulas": [{"formula": "Sm2O3", "space_group": "Ia-3", "share_of_atoms": 0.75, "formation_energy_eV_per_atom": -3.729, "structure_is_from": "the Materials Project"}, {"formula": "Ho2O3", "space_group": "Ia-3", "share_of_atoms": 0.25, "formation_energy_eV_per_atom": -3.946, "structure_is_from": "the Materials Project"}], "energy_above_that_mixture_meV_per_atom": 3}, "notes_on_the_results": {"notes": ["Through its 6 O, Sm shares edges with 4 Sm and 2 Ho, and corners with 4 Sm (Sm–O–Sm 123 to 126°) and 2 Ho. Through its 6 O, each Ho shares edges with 6 Sm, and corners with 6 Sm.", "The formation energy is relative to rhombohedral Sm, hcp Ho (taken without spin, though weak 5d moments would lower that metal by about 20 meV per atom in r²SCAN with 4f frozen) and O₂ molecules.", "No moments survive from a start with parallel spins.", "The band gap is direct, at Γ."]}, "run_times": {"relaxation_and_ground_state": ["The learned potential PET-OMat, first guess at the structure, which DFT may not use (20 atoms): 12 s on 4 vCPUs (AMD EPYC).", "Our DFT code, r²SCAN single point (20 atoms, 32 k-points, spin-polarised): 7 s on 4 vCPUs (AMD EPYC).", "Our DFT code, r²SCAN single point (20 atoms, 128 k-points): 4 s on 16 vCPUs (AMD EPYC).", "Our DFT code, r²SCAN relaxation (20 atoms, 32 k-points, 5 steps): 24 s on 16 vCPUs (Intel Xeon).", "Our DFT code, r²SCAN single point with band energies (20 atoms, 32 k-points, bands at 55 k-points): 13 s on 16 vCPUs (Intel Xeon).", "Our DFT code, r²SCAN single point with band energies (20 atoms, 32 k-points, bands at 4 k-points): 5 s on 4 vCPUs (AMD EPYC).", "Together these used 13 vCPU-minutes."]}}